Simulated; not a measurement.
{"formula": "Ta7Fe6", "space_group": "R-3m", "property": "magnetocrystalline anisotropy and orbital moments", "method": {"name": "r²SCAN with spin–orbit coupling, in the projected form, by second variation, summed by tetrahedra, without the spins' canting", "program": "dft", "known_error": "On 20 ferromagnetic metals in our tests, given their measured structures and orders, it had the measured easy direction for 16 and the anisotropy constant within a factor of two for 10, but another order can reverse its sign. r²SCAN has no unique form for spins that can tilt. On 60 random magnets with small cells, in the DFT code but with smearing, older PAW data and coarser k-meshes, the spin–orbit part in its multicollinear form, which we trust less, differed from the projected form's by a median of 21%, and had the other sign for 6."}, "notes": ["With so heavy an element, second variation can be a third off a self-consistent result.", "The anisotropy is for 0 K, and includes the dipolar energy. We haven't tested the orbital moments against measurements.", "An element's sites are numbered as they come in the structure.", "The remaining notes are on the crystal's structure and ground state.", "r²SCAN can give a metal moments that are too large, or that the real one lacks, and can choose the wrong order."], "structure": {"cell": {"a": 4.928, "c": 27.499}, "sites": [["Ta", "3a", 0, 0, 0], ["Ta", "6c", 0, 0, 0.1667], ["Ta", "6c", 0, 0, 0.3491], ["Ta", "6c", 0, 0, 0.4526], ["Fe", "18h", 0.1642, 0.8358, 0.7443]], "relaxed_in": "r²SCAN", "starting_structure": "a calculated one from the Materials Project"}, "values": {"anisotropy_constant_MJ_per_m3": 0.82, "anisotropy_energy_meV_per_magnetic_atom": 0.17, "easy_axis": "c", "direction_is_clear_of_the_k_point_error": true, "orbital_moments_μB": {"spins along c": {"Ta2": -0.006, "Ta3": -0.016, "Ta4": -0.022, "Fe": 0.038}, "spins along a": {"Ta2": 0.0, "Ta3": -0.018, "Ta4": 0.018, "Fe": 0.067}}}, "ground_state": {"method": "r²SCAN", "program": "dft", "energy_above_hull_meV_per_atom": 0, "magnetic_order": "antiferromagnetic"}, "notes_on_the_results": {"notes": ["In the calculated order, spins are parallel out to 4.27 Å, and opposed in all of the Fe–Fe pairs at 4.50 Å and in all at 4.90 Å. The real crystal's pattern can be another.", "Spin–orbit coupling is added to the collinear state by second variation. In r²SCAN the spin moments within atomic spheres are Ta2 ±0.03, Ta3 ±0.08, Ta4 ±0.13, Fe ±2.30 μB.", "The easy axis is c. Spins at right angles to it, along a, cost 0.165 meV per magnetic atom more, so K = 0.82 MJ/m³, to within about 0.17 from the k-points and how they are summed.", "In meV per magnetic atom, the energy along a less that along c is made of +0.191 from spin–orbit coupling in second variation with smearing, +0.070 from removing the smearing and −0.096 from the dipolar fields between the atoms (without a sample's shape). Half the change in each element's spin–orbit energy is Ta +0.018, Fe +0.118. That splits what two elements cause together equally between them, and would add up to the first part if second order were exact.", "Orbital moments are means over a site's atoms, projected on orthogonalised (Löwdin) atomic orbitals, in second variation, and positive where parallel to the atom's spin.", "The dipolar part is summed over the spin density of the run without spin–orbit coupling. It leaves out each atom's field on itself, taking an atom to be all the points that lie nearest to it.", "In its projected form, r²SCAN sees the spin density only along the direction that is being tested, so a tilt of the spins away from that direction has no exchange field. Symmetry lets the spins cant when they lie along some of these directions. The projected form leaves out the energy of that canting, which can exceed the whole anisotropy, and reverse its sign.", "The finest k-mesh has 6,912 points. The directions' energies are summed on it by tetrahedra, which have no smearing but converge more slowly with the k-mesh. The density, the spin and orbital moments and the elements' shares have a Gaussian smearing of 0.1 eV. The PAW data and the cutoff, of 561 eV, are the defaults of the DFT code."]}, "run_times": {"this_property": ["r²SCAN single point (13 atoms, 256 k-points, spin-polarised): 45 s on 8 vCPUs (Intel Xeon).", "NumPy and SciPy, dipolar sum over the spin density: 6 s on 8 vCPUs (Intel Xeon).", "r²SCAN single point with force-theorem magnetic anisotropy, continued from the converged state, 2 runs (13 atoms, 256 k-points, spin-polarised): 9.6 min (2,048-point k-mesh for the non-self-consistent bands) and 24 min (6,912-point k-mesh for the non-self-consistent bands) on 8 vCPUs (Intel Xeon).", "Together these used 4.6 vCPU-hours."]}}